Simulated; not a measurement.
{"formula": "LaYPd2Ga2", "space_group": "P-3m1", "property": "vacancy", "of": {"defect": "Pd vacancy", "ends_as": "Ga on Pd's site beside a vacancy of Ga", "charge": 0}, "method": {"name": "r²SCAN supercell, relaxed in a fixed cell", "program": "dft", "known_error": "In 25 pure metals the vacancy's energy was 0.3 eV from the measured one on average and up to 1.1 eV off; no alloy or metallic compound was checked, and of magnetic compounds only two oxides, whose O vacancies were 0.3 and 0.9 eV too high."}, "notes": ["It is in a supercell of 54 atoms that repeats every 10.7 Å.", "In the compound the chemical potential of Pd is at most its element's, and wherever it is lower, the vacancy costs less by as much."], "values": {"formation_energy_with_its_atom_put_in_its_element_eV": 1.91, "the_same_with_no_atom_moved_eV": 2.44, "element_as": "fcc Pd (space group Fm-3m, ferromagnetic in r²SCAN, unlike the real metal; the moments lower that metal by about 10 meV per Pd atom)", "change_of_net_moment_muB": 0.0}, "structure": {"cell": {"a": 4.497, "c": 7.313}, "sites": [["La", "1a", 0, 0, 0], ["Y", "1b", 0, 0, 0.5], ["Pd", "2d", "1/3", "2/3", 0.2807], ["Ga", "2d", "1/3", "2/3", 0.7205]], "relaxed_in": "r²SCAN", "starting_structure": "a calculated one from the Alexandria database"}, "ground_state": {"method": "r²SCAN", "program": "dft", "energy_above_hull_meV_per_atom": 32, "magnetic_order": "none"}, "notes_on_the_results": {"notes": ["Relaxing moves the nearest atoms: 3 Ga by 0.03 to 2.55 Å inwards; 3 Y by up to 0.10 Å outwards. One Ga atom moves into the empty site and leaves its own, so the defect is an antisite beside a vacancy of Ga. The distances that shorten by 0.4 Å or more, to under 3.6 Å, are 1 Ga–Y from 5.44 to 3.12 Å, 1 Ga–La from 5.58 to 3.41 Å, 2 Ga–Ga from 4.50 to 2.55 Å and 1 Ga–Ga from 4.14 to 3.02 Å.", "A learned potential (PET-OMat) gave DFT its first guess, and found no other low minimum by pushing the atoms around this vacancy. The potential also relaxed nearby atoms of other elements into the empty site. Only its lowest result was a further starting structure for DFT, with one Ga moved in from 2.6 Å away. That led to the lowest form. A form with the site still empty could persist behind a barrier, which wasn't calculated. Such a search can miss a still lower form. Also relaxed: the same site from its first guess, 0.42 eV higher (its largest move is Ga's 0.24 Å)."]}, "run_times": {"this_property": ["The learned potential PET-OMat, relaxations of a supercell with a vacancy (53 atoms, 1 defect position): 29 s on 16 vCPUs (AMD EPYC).", "r²SCAN relaxation in a fixed cell (53 atoms, 3×3×3 k-mesh, 5 steps): 60 s on 16 vCPUs (Intel Xeon).", "r²SCAN single point, 5 runs: from 48 s (53 atoms, 3×3×3 k-mesh) to 2.9 min (53 atoms, 175 k-points) on 16 vCPUs, summing to 7.0 min.", "r²SCAN single point (6 atoms, 243 k-points): 11 s on 4 vCPUs (Intel Xeon).", "r²SCAN relaxation in a fixed cell, 2 runs (3×3×3 k-mesh, 5 steps): 3.8 min (53 atoms) and 5.7 min (54 atoms) on 16 vCPUs (Intel Xeon).", "r²SCAN single point, 3 runs (53 atoms): from 10 min (3×3×3 k-mesh, spin-polarised) to 11 min (175 k-points) on 16 vCPUs (Intel Xeon), summing to 31 min.", "Together these used 13 vCPU-hours.", "Its runs, timed or not, include those on the perfect crystal, but not any shared ones behind its element's energy.", "Besides those, the learned potential PET-OMat, relaxations with an atom of another element moved into the empty site: 8 min on 16 vCPUs (AMD EPYC), for 64 vacancies at once."]}}